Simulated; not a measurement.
{"formula": "Sc7CBr12", "space_group": "R3", "property": "Bader charges", "method": {"name": "r²SCAN+rVV10, with Bader's analysis of the density", "program": "our DFT code", "known_error": "In our tests on over 100 crystals, our DFT code's and VASP's mean charges of an element differed by 0.01 e in the median, and by about 0.3 e at most, in perchlorates, where our DFT code's match a calculation with all the electrons."}, "notes": ["Sites are numbered by element in the order of the structure's list, and are given only where an element's atoms differ by 0.05 e or more.", "A Bader charge is not an oxidation state: in a salt it's usually smaller, and in an alloy it also counts how the atoms share the space.", "Our own script averages the atoms' charges, and gives any maximum of the density on a bond between two like atoms of a non-metal or metalloid to those atoms.", "The remaining notes are on the crystal's structure and ground state.", "r²SCAN+rVV10 can choose the wrong magnetic order, or give one to a crystal that really has none."], "caution": "The crystal's structure or ground state is in some doubt; see the notes after the results.", "structure": {"cell": {"a": 13.612, "c": 9.176}, "sites": [["Sc", "3a", 0, 0, 0], ["Sc", "9b", 0.0425, 0.8914, 0.3304], ["Sc", "9b", 0.1562, 0.0442, 0.6136], ["C", "3a", 0, 0, 0.4794], ["Br", "9b", 0.0239, 0.4384, 0.1393], ["Br", "9b", 0.0506, 0.8741, 0.8114], ["Br", "9b", 0.102, 0.7444, 0.1444], ["Br", "9b", 0.1892, 0.0542, 0.1426]], "relaxed_in": "r²SCAN+rVV10", "starting_structure": "a calculated one from the Materials Project"}, "values": {"mean_charges_e": {"Sc": 1.63, "C": -2.58, "Br": -0.74}, "charges_of_unlike_sites_e": {"Sc1": 1.67, "Sc2": 1.59, "Sc3": 1.66}, "mean_basin_volumes_Å3": {"Sc": 11.3, "C": 19.8, "Br": 32.6}}, "ground_state": {"method": "r²SCAN+rVV10", "program": "our DFT code", "energy_above_hull_meV_per_atom": 0, "magnetic_order": "antiferromagnetic", "kind_of_order_is_decided_in_this_method": false}, "notes_on_the_results": {"notes": ["The remaining notes are on the crystal's structure and ground state.", "The magnetic order is undecided, since the lowest states are too close to rank with confidence.", "In its magnetic order, a distortion shifts atoms by up to 0.02 Å, which is averaged out in the structure that is given.", "In r²SCAN+rVV10, a gap as narrow as this crystal's is often half the real one, or less."]}, "run_times": {"this_property": ["Our DFT code, r²SCAN+rVV10 single point with Bader charges (80 atoms, 64 k-points, spin-polarised): 40 min on 32 vCPUs (AMD EPYC)."]}}